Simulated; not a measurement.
{"formula": "C2H5N5", "space_group": "P3_1", "property": "Bader charges", "method": {"name": "r²SCAN+rVV10, with Bader's analysis of the density", "program": "our DFT code", "known_error": "In our tests on over 100 crystals, our DFT code's and VASP's mean charges of an element differed by 0.01 e in the median, and by about 0.3 e at most, in perchlorates, where our DFT code's match a calculation with all the electrons."}, "notes": ["Sites are numbered by element in the order of the structure's list, and are given only where an element's atoms differ by 0.05 e or more.", "A Bader charge is not an oxidation state: in a salt it's usually smaller, and in an alloy it also counts how the atoms share the space.", "Our own script averages the atoms' charges, and gives any maximum of the density on a bond between two like atoms of a non-metal or metalloid to those atoms.", "The remaining notes are on the crystal's structure and ground state.", "In a crystal of molecules, the gap in r²SCAN+rVV10 was typically 35 to 45% narrower than by G₀W₀ in our tests."], "values": {"mean_charges_e": {"C": 0.69, "H": 0.34, "N": -0.62}, "charges_of_unlike_sites_e": {"C1": 1.05, "C2": 0.33, "H1": 0.5, "H2": 0.1, "H3": 0.51, "H4": 0.51, "H5": 0.09, "N1": -1.19, "N2": -0.78, "N3": -0.2, "N4": -0.78, "N5": -0.15}, "mean_basin_volumes_Å3": {"C": 7.5, "H": 3.9, "N": 13.3}}, "structure": {"cell": {"a": 7.172, "c": 6.834}, "sites": [["C", "3a", 0.0141, 0.3908, 0], ["C", "3a", 0.0503, 0.4124, 0.7847], ["H", "3a", 0.0656, 0.1295, 0.7322], ["H", "3a", 0.2215, 0.5138, 0.7515], ["H", "3a", 0.2349, 0.0192, 0.2054], ["H", "3a", 0.2869, 0.1889, 0.3921], ["H", "3a", 0.5223, 0.0361, 0.3857], ["N", "3a", 0.2256, 0.0254, 0.3583], ["N", "3a", 0.2336, 0.0066, 0.775], ["N", "3a", 0.3108, 0.0344, 0.9578], ["N", "3a", 0.4624, 0.4639, 0.4438], ["N", "3a", 0.4898, 0.0292, 0.9601]], "relaxed_in": "r²SCAN+rVV10", "starting_structure": "a measured one from the Crystallography Open Database"}, "ground_state": {"method": "r²SCAN+rVV10", "program": "our DFT code", "energy_above_hull_meV_per_atom": 206, "magnetic_order": "none"}, "run_times": {"this_property": ["Our DFT code, r²SCAN+rVV10 single point with Bader charges (36 atoms, 150 k-points): 13 s on 16 vCPUs (AMD EPYC)."]}}